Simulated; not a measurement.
{"formula": "Sc9HfAl2", "space_group": "P4/mmm", "property": "altermagnetism and spin splitting", "method": {"name": "r²SCAN", "program": "dft", "known_error": "Its classing of a given order agreed with a second analysis for all 137 antiferromagnets in our tests, so it is as sure as the calculated order and structure."}, "notes": ["The values leave out spin–orbit coupling.", "The remaining notes are on the crystal's structure and ground state.", "r²SCAN can give a metal moments that are too large, or that the real one lacks, and can choose the wrong order."], "values": {"is_altermagnet": false, "largest_spin_moment_within_a_sphere_μB": 0.5}, "structure": {"cell": {"a": 4.472, "c": 13.549}, "sites": [["Sc", "1a", 0, 0, 0], ["Sc", "2e", 0, 0.5, 0.5], ["Sc", "2g", 0, 0, 0.3395], ["Sc", "4i", 0, 0.5, 0.1708], ["Hf", "1c", 0.5, 0.5, 0], ["Al", "2h", 0.5, 0.5, 0.3367]], "relaxed_in": "r²SCAN", "starting_structure": "a calculated one from the Alexandria database"}, "ground_state": {"method": "r²SCAN", "program": "dft", "energy_above_hull_meV_per_atom": 68, "magnetic_order": "antiferromagnetic"}, "notes_on_the_results": {"notes": ["In the calculated order, spins are opposed in all of the Sc3–Sc3 pairs at 4.35 Å and in none at 4.47 Å. An element's sites are numbered as they come in the structure. The real crystal's pattern can be another.", "It isn't an altermagnet, since a translation takes one spin's atoms to the other's, which makes the two spins' bands the same at every k-point. None of the orders that were searched is one."]}}